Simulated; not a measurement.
{"formula": "Sn2TeS", "space_group": "R-3m", "property": "electric field gradients and quadrupole couplings", "method": {"name": "r²SCAN+rVV10", "program": "dft", "known_error": "These runs use's own PAW data, which differ from the ground state's."}, "notes": ["The gradients are for atoms at rest. Vzz is the tensor's principal value of largest size. A coupling is the size of eQVzz/h, for the isotope's tabulated quadrupole moment Q (Stone, IAEA, INDC(NDS)-0833, 2021).", "Spin–orbit coupling is left out, which can move the gradients at and beside Sn and Te. In our tests it moved some heavy elements' by next to nothing, and Bi's in Bi₂Se₃ by over half.", "The remaining notes are on the crystal's structure and ground state.", "The ground state's two gaps alone don't show whether spin–orbit coupling has inverted the bands."], "caution": "Some of these results are doubtful; see the notes after them.", "structure": {"cell": {"a": 4.293, "c": 20.827}, "sites": [["Sn", "6c", 0, 0, 0.2411], ["Te", "3a", 0, 0, 0], ["S", "3b", 0, 0, 0.5]], "relaxed_in": "r²SCAN+rVV10", "starting_structure": "a calculated one from the Alexandria database"}, "values": {"sites": {"Sn": {"Vzz_1e21_V_per_m2": -0.4, "asymmetry": 0.0}, "Te": {"Vzz_1e21_V_per_m2": 8.24, "asymmetry": 0.0}, "S": {"Vzz_1e21_V_per_m2": -2.79, "asymmetry": 0.0, "Vzz_axis": "along c", "isotope": "33S", "quadrupole_coupling_size_MHz": 4.69, "highest_NQR_line_MHz": 2.34}}}, "ground_state": {"method": "r²SCAN+rVV10", "program": "dft", "energy_above_hull_meV_per_atom": 70, "magnetic_order": "none"}, "notes_on_the_results": {"notes": ["By Löwdin's projections in the DFT code, S's p orbital along the axis of Vzz holds 1.57 electrons, and the two across it 1.50 each on average. These counts move charge from anions to cations, so they compare only between sites with like neighbours, and to about 0.03 electron. In our tests an imbalance of under 0.2 electron followed the gradient poorly.", "At Sn and Te, a coarser mesh of k-points may change the gradient by up to a quarter, or by 0.04 × 10²¹ V/m² where it is small.", "The remaining notes are on the crystal's structure and ground state.", "The ground state's bands, in r²SCAN+rVV10, touch or overlap only slightly, and that functional can close a real gap."]}, "run_times": {"this_property": ["r²SCAN+rVV10 single point with electric field gradients (4 atoms, 8,788 k-points): 97 s on 4 vCPUs (Intel Xeon).", "r²SCAN+rVV10 single point with electric field gradients on a coarser k-mesh as a check (4 atoms, 4,000 k-points): 54 s on 4 vCPUs (Intel Xeon).", "r²SCAN+rVV10 single point (4 atoms, 392 k-points): 9 s on 4 vCPUs (AMD EPYC).", "Together these used 11 vCPU-minutes."]}}